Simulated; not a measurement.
{"formula": "Cd2Sn2Sb3P", "space_group": "C2", "property": "band gap", "method": {"name": "HSE06, without phonons or spin–orbit coupling, but for the values that name the coupling", "program": "dft"}, "notes": ["The change that spin–orbit coupling makes to the gap is from HSE06 made self-consistent with it.", "In our tests on 16 gaps under 4 eV, HSE06 with the coupling was 0.2 eV narrower than measured on average, and it can be 1 eV narrower in an ionic crystal."], "caution": "Some of these results are doubtful; see the notes after them.", "values": {"band_gap_eV": 0.35, "gap_type": "direct", "valence_top_at": "Γ", "conduction_bottom_at": "Γ", "least_direct_gap_eV": 0.35, "band_gap_with_spin_orbit_eV": 0.21, "least_direct_gap_with_spin_orbit_eV": 0.21}, "structure": {"cell": {"a": 13.969, "b": 6.405, "c": 6.342, "beta": 116.16}, "sites": [["Cd", "4c", 0.1146, 0, 0.8412], ["Sn", "4c", 0.121, 0.4641, 0.3846], ["Sb", "2a", 0, 0.7269, 0], ["Sb", "4c", 0.2497, 0.7255, 0.7581], ["P", "2b", 0, 0.2409, 0.5]], "relaxed_in": "r²SCAN+rVV10", "starting_structure": "a calculated one from the Open Quantum Materials Database"}, "ground_state": {"method": "r²SCAN+rVV10", "program": "dft", "energy_above_hull_meV_per_atom": 17, "band_gap_eV": 0.08, "band_gap_with_spin_orbit_eV": 0.0, "magnetic_order": "none"}, "notes_on_the_results": {"notes": ["In so narrow a gap the coupling may have inverted the bands, which this calculation doesn't check."], "on_the_method": {"known_error": "In our tests on 27 semiconductors to which it gave under 1 eV, HSE06 missed the measured gap by 0.2 eV on average."}}, "run_times": {"this_property": ["HSE06 single point with band energies, 10 runs (8 atoms): from 47 s (24 k-points, bands at 1 k-point) to 2.5 min (42 k-points, bands at 5 k-points) on 16 vCPUs, summing to 15 min.", "HSE06+SOC single point (8 atoms, 42 k-points): 7.4 min on 16 vCPUs (AMD EPYC).", "HSE06+SOC single point with band energies, 2 runs (8 atoms, 42 k-points, bands at 5 k-points): 16 to 17 min each on 32 vCPUs (Intel Xeon).", "Together these used 24 vCPU-hours."]}}